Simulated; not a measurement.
{"formula": "CuScSb2S5", "space_group": "Cmc2_1", "property": "point defect", "of": {"defect": "Sb on Sc's site"}, "method": {"name": "DD-RSH-CAM supercell at one k-point, with the atoms held where r²SCAN+rVV10 left them after a search in PBEsol, and corrected for its size", "program": "VASP 6.6.1, with our DFT code for the band gap and the permittivities, and pydefect 0.10.1 for the correction"}, "notes": ["Charges from +2 to 0 were calculated, in a supercell of 54 atoms whose images lie 10.6 Å apart. There, at one mean-value k-point, away from Γ, VASP relaxed eleven defect structures with PBEsol, and then, with r²SCAN+rVV10, the best at each charge that the defect held. A relaxation stops, often at its first step in the second functional, once it is predicted to gain under 4 meV more in the first or 8 meV in the second, and that gain is counted. One that runs out of steps may have up to 50 meV left. The size correction (after Kumagai and Oba) uses a static permittivity of 13 to 40 by axis.", "Only the nearest neighbours are listed, so longer bonds may be left out.", "The remaining notes are on the crystal's structure and ground state.", "r²SCAN+rVV10 puts Cu's and Ag's filled d levels too high, so such a compound's gap is typically 0.6 to 1.1 eV too narrow, and can close."], "caution": "Some of these results are doubtful; see the notes after them.", "structure": {"cell": {"a": 3.777, "b": 17.925, "c": 11.718}, "sites": [["Cu", "4a", 0, 0.0737, 0], ["Sc", "4a", 0, 0.2997, 0.4495], ["Sb", "4a", 0, 0.3491, 0.7845], ["Sb", "4a", 0, 0.4123, 0.1866], ["S", "4a", 0, 0.0058, 0.163], ["S", "4a", 0, 0.1524, 0.4346], ["S", "4a", 0, 0.189, 0.0922], ["S", "4a", 0, 0.2115, 0.795], ["S", "4a", 0, 0.4412, 0.395]], "relaxed_in": "r²SCAN+rVV10", "starting_structure": "a calculated one from the Alexandria database"}, "values": {"host_band_gap_eV": 1.68, "stable_charges": [2, 0], "further_charges_may_be_stable": true, "transition_levels": [{"charges": "+2/0", "above_valence_band_eV": 0.45, "below_conduction_band_eV": 1.23}]}, "ground_state": {"method": "r²SCAN+rVV10", "program": "our DFT code", "energy_above_hull_meV_per_atom": 16, "magnetic_order": "none"}, "notes_on_the_results": {"notes": ["VASP then ran DD-RSH-CAM on three of the defect's structures and on the perfect cell, with the atoms held. Those are the states that were stable in r²SCAN or might become so, and the hybrid hasn't tested any other charge. The valence-band top is the perfect cell's highest level, moved by r²SCAN's step from its k-point to the true top, and the gap of 1.7 eV is DD-RSH-CAM's by our DFT code. These values leave out spin–orbit coupling, which narrows the ground state's gap by 0.02 eV. DD-RSH-CAM's share of exact exchange falls from 100% at short range to 11% at long range, which is the inverse of the crystal's electronic permittivity, and is half way between at 0.4 Å. In our tests DD-RSH-CAM gives Cu₂O its measured gap, but makes those of CuCl, CuBr and CuI 0.5 to 0.8 eV too wide.", "As the Fermi level rises through the gap, the defect's charge goes from +2 to 0. (+2/0) lies 0.45 eV above the valence-band top and 1.23 eV below the conduction-band bottom. It takes more than one electron at once (negative U), and there the charge +1 lies 0.12 eV higher. No negative state was found to be stable in the gap.", "Counting from the valence-band top, the study from r²SCAN+rVV10's energies, in HSE06's gap of 1.6 eV, has (+2/0) at 0.31 eV. That puts (+2/0) 1.27 eV below HSE06's conduction-band bottom.", "At a charge of +2, it has 6 S at 2.52 to 2.58 Å, where Sc had 6 S at 2.53 to 2.65 Å and 2 Cu at 3.01 Å (of which 2 Cu are now 3.30 Å away). At a charge of 0, it has 6 S at 2.67 to 2.78 Å and 2 Cu at 3.12 to 3.15 Å, where Sc had 6 S at 2.53 to 2.65 Å and 2 Cu at 3.01 Å.", "No run was made at a negative charge, since the search stops where PBEsol shows no level of the defect's own for more electrons, so such a state isn't ruled out."], "on_the_method": {"known_error": "This sort of defect wasn't checked systematically, but donors' levels deeper than 0.1 eV were 0.4 eV from measured ones on average, and anion vacancies' 0.2 eV."}}, "run_times": {"this_property": ["Our DFT code, r²SCAN DFPT permittivity and Born charges with their ground state (18 atoms, 81 k-points, further k-points of its own for the field's response): 1.9 min on 16 vCPUs (Intel Xeon).", "Our DFT code, RPA@r²SCAN dielectric matrix at one q-point with its ground state (18 atoms, 3 k-points, 1,655 empty bands, 150 eV screening cutoff): 2.4 min on 16 vCPUs (Intel Xeon).", "Our DFT code, DD-RSH-CAM single point (18 atoms, 60 k-points): 3.6 min on 32 vCPUs (Intel Xeon).", "Our DFT code, DD-RSH-CAM's screened stand-in single point with band energies (18 atoms, 60 k-points, bands at 2 k-points): 4.3 min on 32 vCPUs (Intel Xeon).", "Our DFT code, r²SCAN single point, 2 runs (18 atoms): 16 s (24 k-points) and 47 s (120 k-points) on 4 vCPUs (AMD EPYC).", "Our DFT code, r²SCAN single point with band energies, 2 runs (18 atoms, 81 k-points): 16 s (bands at 16 k-points) and 26 s (bands at 86 k-points) on 16 vCPUs (AMD EPYC).", "Our DFT code, HSE06 single point with band energies (18 atoms, 60 k-points, bands at 2 k-points): 2.4 min on 32 vCPUs (Intel Xeon).", "Our DFT code, r²SCAN single point with band energies (18 atoms, 81 k-points, bands at 4 k-points): 25 s on 4 vCPUs (Intel Xeon).", "Our DFT code, r²SCAN DFPT Γ-point phonons, permittivity and Born charges with their ground state (18 atoms, 81 k-points, further k-points of its own for the field's response): 2.3 min on 16 vCPUs (Intel Xeon).", "pydefect, finite-size charge corrections, 10 runs: 2 to 3 s each on 4 vCPUs (AMD EPYC), summing to 24 s.", "Its runs, timed or not, include those on the perfect crystal, and the semilocal search for the defect's structures."]}}